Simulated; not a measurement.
{"formula": "SbOF3", "space_group": "P-1", "property": "Seebeck coefficient against doping and temperature", "of": {"carriers": "electrons"}, "method": {"name": "Boltzmann equation at a constant relaxation time, on HSE06's bands with spin–orbit coupling, as our own script fitted them to its levels and r²SCAN's", "program": "The DFT code and BoltzTraP2 26.3.1", "known_error": "In our only tests with gaps over 1 eV in r²SCAN, on three oxides and TiCoSb, whose gaps reach 2.2 eV, it fell short of all 14 measured coefficients, typically by a third."}, "notes": ["BoltzTraP2 interpolated the bands from 149 k-points that symmetry leaves distinct, and misses further points near the edges by about 1 meV.", "Each mass is that of one parabolic band with as many electrons and the same conductivity or Seebeck coefficient.", "The values without an axis are for grains of all orientations side by side. In so low a symmetry the axes are the conductivity's principal ones, which are found anew at each doping and temperature.", "While one sign of carrier conducts, the coefficient depends on how the relaxation time changes with energy, and not on its length. The second set of values has scattering in proportion to the density of states, which in doped crystals missed measurements by more, nearly always falling short, and sometimes had the wrong sign.", "The highest power factor is sought among the dopings of 10¹⁷ to 10²¹ per cm³ that give the coefficient the carriers' own sign, and leave the Fermi level within 0.5 eV of the gap.", "Doping only moves the Fermi level in the static crystal's bands, which is crude at 10²¹ per cm³. Phonon drag and polarons are left out, and whether the crystal can be so doped or so heated isn't calculated.", "The remaining notes are on the crystal's structure and ground state.", "The gap of a halide in r²SCAN+rVV10 is typically 25 to 35% too narrow, by our tests."], "caution": "The crystal's structure or ground state is in some doubt; see the notes after the results.", "structure": {"cell": {"a": 5.428, "b": 7.787, "c": 8.277, "alpha": 95.44, "beta": 115.02, "gamma": 100.42}, "sites": [["Sb", "2i", 0.0284, 0.0281, 0.2103], ["Sb", "2i", 0.0877, 0.3159, 0.5736], ["O", "2i", 0.0314, 0.7688, 0.6785], ["O", "2i", 0.1288, 0.8903, 0.3969], ["F", "2i", 0.0641, 0.8587, 0.0159], ["F", "2i", 0.184, 0.4475, 0.8003], ["F", "2i", 0.2336, 0.559, 0.5192], ["F", "2i", 0.3437, 0.1038, 0.9061], ["F", "2i", 0.4011, 0.1293, 0.2699], ["F", "2i", 0.4458, 0.2766, 0.6463]], "relaxed_in": "r²SCAN+rVV10", "starting_structure": "a calculated one from the Alexandria database"}, "values": {"net_doping_per_cm3": [1e+18, 1e+19, 1e+20, 1e+21], "seebeck_coefficient_microvolt_per_K": {"300 K": [-446, -252, -92, -22], "600 K": [-537, -340, -158, -44], "900 K": [-591, -394, -205, -62]}, "seebeck_coefficient_with_scattering_by_density_of_states_microvolt_per_K": {"300 K": [-395, -205, -61, -5], "600 K": [-485, -290, -114, -10], "900 K": [-537, -340, -154, -18]}, "seebeck_coefficient_by_axis_microvolt_per_K": {"best conducting": {"300 K": [-446, -253, -93, -23], "600 K": [-538, -342, -160, -45], "900 K": [-593, -396, -207, -65]}, "second": {"300 K": [-446, -253, -93, -24], "600 K": [-538, -342, -160, -45], "900 K": [-593, -396, -207, -65]}, "third": {"300 K": [-444, -250, -90, -18], "600 K": [-533, -336, -154, -36], "900 K": [-585, -387, -197, -51]}}, "conductivity_over_relaxation_time_1e18_per_ohm_m_s": {"300 K": [0.041, 0.41, 3.9, 31], "600 K": [0.039, 0.39, 3.8, 30], "900 K": [0.037, 0.37, 3.6, 29]}, "conductivity_over_relaxation_time_by_axis_1e18_per_ohm_m_s": {"best conducting": {"300 K": [0.051, 0.51, 4.9, 40], "600 K": [0.049, 0.49, 4.8, 40], "900 K": [0.047, 0.47, 4.6, 38]}, "second": {"300 K": [0.043, 0.43, 4.2, 34], "600 K": [0.042, 0.41, 4.0, 34], "900 K": [0.04, 0.4, 3.9, 32]}, "third": {"300 K": [0.029, 0.28, 2.7, 18], "600 K": [0.027, 0.27, 2.6, 18], "900 K": [0.025, 0.25, 2.4, 17]}}, "fermi_level_above_the_conduction_band_bottom_eV": {"300 K": [-0.07, 0.0, 0.1, 0.45], "600 K": [-0.19, -0.07, 0.08, 0.44], "900 K": [-0.34, -0.16, 0.05, 0.43]}, "conductivity_mass_in_electron_masses": {"300 K": [0.69, 0.69, 0.72, 0.91], "600 K": [0.72, 0.72, 0.74, 0.93], "900 K": [0.75, 0.76, 0.78, 0.97]}, "seebeck_mass_in_electron_masses": {"300 K": [0.69, 0.69, 0.7, 0.75], "600 K": [0.7, 0.7, 0.71, 0.73], "900 K": [0.71, 0.71, 0.72, 0.71]}, "highest_power_factor_over_relaxation_time_1e10_W_per_m_K2_s": {"300 K": 3.5, "600 K": 9.7, "900 K": 17}, "doping_at_that_power_factor_per_cm3": {"300 K": 5e+19, "600 K": 1e+20, "900 K": 2e+20}, "seebeck_coefficient_at_that_power_factor_microvolt_per_K": {"300 K": -130, "600 K": -135, "900 K": -141}, "gap_of_these_bands_eV": 4.9}, "ground_state": {"method": "r²SCAN+rVV10", "program": "dft", "energy_above_hull_meV_per_atom": 33, "magnetic_order": "none"}, "notes_on_the_results": {"notes": ["The bands are r²SCAN's, corrected by a fit to HSE06's own levels at 37 k-points. Near the edges the fit misses a point that is left out of it by about 4 meV, on average.", "The bands have a gap of 4.90 eV, against a gap of 3.69 eV in r²SCAN with spin–orbit coupling.", "Within 0.3 eV of their bottom, the conduction bands have minima at Γ (one valley).", "The remaining notes are on the crystal's structure and ground state.", "The crystal's relaxation moved far from the starting structure.", "Another structure of this formula, one built by analogy with a form of IOF₃, in space group P2_12_12_1, whose strongest bonds, judged by their lengths, form a three-dimensional network, lies 27 meV per atom below the crystal."]}, "run_times": {"this_property": ["r²SCAN single point (20 atoms, 40 k-points): 17 s on 4 vCPUs (AMD EPYC).", "r²SCAN single point (20 atoms, 140 k-points): 16 s on 16 vCPUs (AMD EPYC).", "r²SCAN single point with band energies, 2 runs (20 atoms, 40 k-points): 8 s (bands at 14 k-points) and 24 s (bands at 128 k-points) on 16 vCPUs (AMD EPYC).", "r²SCAN+SOC single point with band energies, 6 runs (20 atoms, 40 k-points): from 11 s (bands at 7 k-points) to 55 s (bands at 71 k-points) on 16 vCPUs, summing to 3.2 min.", "Gaussian-process model of a hybrid's correction to the bands, 3 runs: 1 s each on 4 vCPUs (AMD EPYC), summing to 3 s.", "HSE06+SOC single point with band energies, 3 runs (20 atoms, 12 k-points, light settings): from 74 s (bands at 9 k-points) to 4.9 min (bands at 12 k-points) on 16 vCPUs, summing to 7.4 min.", "BoltzTraP2, band interpolation and Boltzmann transport (20 atoms, 9 bands, 149 irreducible k-points): 5 s on 4 vCPUs (AMD EPYC).", "BoltzTraP2, band interpolation and search for valleys (20 atoms, 9 bands, 149 irreducible k-points): 3 s on 4 vCPUs (AMD EPYC).", "Together these used 3.1 vCPU-hours."]}}